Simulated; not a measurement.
{"formula": "VMnNi6", "space_group": "P4/mmm", "property": "Bader charges", "method": {"name": "r²SCAN, with Bader's analysis of the density", "program": "our DFT code", "known_error": "In our tests on over 100 crystals, our DFT code's and VASP's mean charges of an element differed by 0.01 e in the median, and by about 0.3 e at most, in perchlorates, where our DFT code's match a calculation with all the electrons."}, "notes": ["Sites are numbered by element in the order of the structure's list, and are given only where an element's atoms differ by 0.05 e or more.", "A Bader charge is not an oxidation state: in a salt it's usually smaller, and in an alloy it also counts how the atoms share the space.", "Our own script averages the atoms' charges, and gives any maximum of the density on a bond between two like atoms of a non-metal or metalloid to those atoms.", "Electrons between the atoms, as in an electride, count as an atom's unless the density has a maximum there.", "The remaining notes are on the crystal's structure and ground state.", "r²SCAN can give a metal moments that are too large, or that the real one lacks, and can choose the wrong order."], "structure": {"cell": {"a": 3.535, "c": 7.057}, "sites": [["V", "1a", 0, 0, 0], ["Mn", "1b", 0, 0, 0.5], ["Ni", "1c", 0.5, 0.5, 0], ["Ni", "1d", 0.5, 0.5, 0.5], ["Ni", "4i", 0, 0.5, 0.2426]], "relaxed_in": "r²SCAN", "starting_structure": "a calculated one from the Alexandria database"}, "values": {"mean_charges_e": {"V": 1.17, "Mn": 0.7, "Ni": -0.31}, "charges_of_unlike_sites_e": {"Ni1": -0.36, "Ni2": -0.24, "Ni3": -0.32}, "mean_basin_volumes_Å3": {"V": 9.0, "Mn": 10.2, "Ni": 11.5}}, "ground_state": {"method": "r²SCAN", "program": "our DFT code", "energy_above_hull_meV_per_atom": 10, "magnetic_order": "ferromagnetic"}, "run_times": {"this_property": ["Our DFT code, r²SCAN single point with Bader charges (8 atoms, 968 k-points, spin-polarised): 87 s on 4 vCPUs (AMD EPYC)."]}}